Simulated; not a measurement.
{"formula": "Co2CrV3(PO4)6", "space_group": "P1", "property": "electric field gradients and quadrupole couplings", "method": {"name": "r²SCAN+U (U = 2.3 eV on Co, 1 eV on Cr and 1 eV on V)", "program": "dft", "known_error": "In our tests on 74 crystals, none a known magnet or with a U, 83 quadrupole couplings lay typically 10% from the measured ones, but small ones can be far off, and in four salts with nearly degenerate d orbitals Fe's Mössbauer splittings were mostly 1.6 to 3 times too large."}, "notes": ["The gradients are for atoms at rest. Vzz is the tensor's principal value of largest size. A coupling is the size of eQVzz/h, for the isotope's tabulated quadrupole moment Q (Stone, IAEA, INDC(NDS)-0833, 2021). A site's number counts its element's sites in the structure's order.", "The gradients are those of the magnetic state, whose order, uneven filling of the orbitals or slight distortion can give a site a gradient or an asymmetry that the structure's symmetry forbids. Where it makes a site's atoms differ, the largest is given. An NQR line leaves out the hyperfine field of that order, which would split it.", "The remaining notes are on the crystal's structure and ground state.", "In our tests on oxides, the gap in r²SCAN with a U missed measured ones by 0.5 eV on average, and was about as often too wide as too narrow.", "r²SCAN+U can choose the wrong magnetic order, or give one to a crystal that really has none.", "With a U, an order of the d orbitals can distort a crystal far more than it really does."], "caution": "Some of these results are doubtful; see the notes after them.", "values": {"sites": {"Co1": {"Vzz_1e21_V_per_m2": -7.69, "asymmetry": 0.81, "isotope": "59Co", "quadrupole_coupling_size_MHz": 78.1, "highest_NQR_line_MHz": 15.6}, "Co2": {"Vzz_1e21_V_per_m2": -7.81, "asymmetry": 0.92, "isotope": "59Co", "quadrupole_coupling_size_MHz": 79.3, "highest_NQR_line_MHz": 15.4}, "Cr": {"Vzz_1e21_V_per_m2": 0.61, "asymmetry": 0.35, "isotope": "53Cr", "quadrupole_coupling_size_MHz": 2.21, "highest_NQR_line_MHz": 1.13}, "V1": {"Vzz_1e21_V_per_m2": -9.66, "asymmetry": 0.41, "Vzz_axis": "at 61° to its shortest bond (to O)", "isotope": "51V", "quadrupole_coupling_size_MHz": 12.1, "highest_NQR_line_MHz": 2.56}, "V2": {"Vzz_1e21_V_per_m2": -7.32, "asymmetry": 0.67, "Vzz_axis": "at 76° to its shortest bond (to O)", "isotope": "51V", "quadrupole_coupling_size_MHz": 9.2, "highest_NQR_line_MHz": 1.88}, "V3": {"Vzz_1e21_V_per_m2": -10.4, "asymmetry": 0.19, "Vzz_axis": "at 60° to its shortest bond (to O)", "isotope": "51V", "quadrupole_coupling_size_MHz": 13.0, "highest_NQR_line_MHz": 2.78}, "P1": {"Vzz_1e21_V_per_m2": -2.29, "asymmetry": 0.39}, "P2": {"Vzz_1e21_V_per_m2": -1.83, "asymmetry": 0.29}, "P3": {"Vzz_1e21_V_per_m2": -2.02, "asymmetry": 0.33}, "P4": {"Vzz_1e21_V_per_m2": -2.39, "asymmetry": 0.4}, "P5": {"Vzz_1e21_V_per_m2": -2.17, "asymmetry": 0.3}, "P6": {"Vzz_1e21_V_per_m2": -1.75, "asymmetry": 0.32}, "O1": {"Vzz_1e21_V_per_m2": 10.1, "asymmetry": 0.24, "isotope": "17O", "quadrupole_coupling_size_MHz": 6.26, "highest_NQR_line_MHz": 1.86}, "O2": {"Vzz_1e21_V_per_m2": 9.27, "asymmetry": 0.71, "isotope": "17O", "quadrupole_coupling_size_MHz": 5.74, "highest_NQR_line_MHz": 1.59}, "O3": {"Vzz_1e21_V_per_m2": 9.26, "asymmetry": 0.7, "isotope": "17O", "quadrupole_coupling_size_MHz": 5.73, "highest_NQR_line_MHz": 1.59}, "O4": {"Vzz_1e21_V_per_m2": 9.67, "asymmetry": 0.11, "isotope": "17O", "quadrupole_coupling_size_MHz": 5.98, "highest_NQR_line_MHz": 1.79}, "O5": {"Vzz_1e21_V_per_m2": 10.1, "asymmetry": 0.23, "isotope": "17O", "quadrupole_coupling_size_MHz": 6.27, "highest_NQR_line_MHz": 1.86}, "O6": {"Vzz_1e21_V_per_m2": 9.78, "asymmetry": 0.57, "isotope": "17O", "quadrupole_coupling_size_MHz": 6.06, "highest_NQR_line_MHz": 1.72}, "O7": {"Vzz_1e21_V_per_m2": 9.39, "asymmetry": 0.73, "isotope": "17O", "quadrupole_coupling_size_MHz": 5.81, "highest_NQR_line_MHz": 1.61}, "O8": {"Vzz_1e21_V_per_m2": 9.73, "asymmetry": 0.04, "isotope": "17O", "quadrupole_coupling_size_MHz": 6.02, "highest_NQR_line_MHz": 1.81}, "O9": {"Vzz_1e21_V_per_m2": 9.9, "asymmetry": 0.21, "isotope": "17O", "quadrupole_coupling_size_MHz": 6.13, "highest_NQR_line_MHz": 1.82}, "O10": {"Vzz_1e21_V_per_m2": 9.8, "asymmetry": 0.75, "isotope": "17O", "quadrupole_coupling_size_MHz": 6.06, "highest_NQR_line_MHz": 1.67}, "O11": {"Vzz_1e21_V_per_m2": 9.58, "asymmetry": 0.53, "isotope": "17O", "quadrupole_coupling_size_MHz": 5.93, "highest_NQR_line_MHz": 1.69}, "O12": {"Vzz_1e21_V_per_m2": 10.6, "asymmetry": 0.16, "isotope": "17O", "quadrupole_coupling_size_MHz": 6.56, "highest_NQR_line_MHz": 1.96}, "O13": {"Vzz_1e21_V_per_m2": 9.77, "asymmetry": 0.14, "isotope": "17O", "quadrupole_coupling_size_MHz": 6.05, "highest_NQR_line_MHz": 1.81}, "O14": {"Vzz_1e21_V_per_m2": 9.64, "asymmetry": 0.75, "isotope": "17O", "quadrupole_coupling_size_MHz": 5.97, "highest_NQR_line_MHz": 1.64}, "O15": {"Vzz_1e21_V_per_m2": 9.69, "asymmetry": 0.58, "isotope": "17O", "quadrupole_coupling_size_MHz": 6.0, "highest_NQR_line_MHz": 1.7}, "O16": {"Vzz_1e21_V_per_m2": 9.99, "asymmetry": 0.24, "isotope": "17O", "quadrupole_coupling_size_MHz": 6.18, "highest_NQR_line_MHz": 1.84}, "O17": {"Vzz_1e21_V_per_m2": 10.5, "asymmetry": 0.17, "isotope": "17O", "quadrupole_coupling_size_MHz": 6.52, "highest_NQR_line_MHz": 1.95}, "O18": {"Vzz_1e21_V_per_m2": 9.34, "asymmetry": 0.73, "isotope": "17O", "quadrupole_coupling_size_MHz": 5.78, "highest_NQR_line_MHz": 1.6}, "O19": {"Vzz_1e21_V_per_m2": 9.68, "asymmetry": 0.72, "isotope": "17O", "quadrupole_coupling_size_MHz": 5.99, "highest_NQR_line_MHz": 1.66}, "O20": {"Vzz_1e21_V_per_m2": 10.0, "asymmetry": 0.26, "isotope": "17O", "quadrupole_coupling_size_MHz": 6.22, "highest_NQR_line_MHz": 1.84}, "O21": {"Vzz_1e21_V_per_m2": 10.6, "asymmetry": 0.17, "isotope": "17O", "quadrupole_coupling_size_MHz": 6.57, "highest_NQR_line_MHz": 1.96}, "O22": {"Vzz_1e21_V_per_m2": 9.34, "asymmetry": 0.71, "isotope": "17O", "quadrupole_coupling_size_MHz": 5.78, "highest_NQR_line_MHz": 1.6}, "O23": {"Vzz_1e21_V_per_m2": 9.28, "asymmetry": 0.72, "isotope": "17O", "quadrupole_coupling_size_MHz": 5.75, "highest_NQR_line_MHz": 1.59}, "O24": {"Vzz_1e21_V_per_m2": 9.95, "asymmetry": 0.22, "isotope": "17O", "quadrupole_coupling_size_MHz": 6.16, "highest_NQR_line_MHz": 1.83}}}, "structure": {"cell": {"a": 8.381, "b": 8.392, "c": 8.415, "alpha": 60.81, "beta": 60.95, "gamma": 60.89}, "sites": [["Co", "1a", 0, 0, 0], ["Co", "1a", 0.4988, 0.4998, 0.5009], ["Cr", "1a", 0.6392, 0.6405, 0.6405], ["V", "1a", 0.1438, 0.1434, 0.1432], ["V", "1a", 0.3571, 0.3606, 0.3603], ["V", "1a", 0.8562, 0.8569, 0.856], ["P", "1a", 0.0401, 0.4581, 0.752], ["P", "1a", 0.2498, 0.9581, 0.5438], ["P", "1a", 0.4574, 0.7504, 0.04], ["P", "1a", 0.5426, 0.2503, 0.9562], ["P", "1a", 0.7505, 0.0396, 0.457], ["P", "1a", 0.9556, 0.5438, 0.2509], ["O", "1a", 0.0008, 0.383, 0.1821], ["O", "1a", 0.0601, 0.2586, 0.9155], ["O", "1a", 0.0848, 0.9397, 0.7412], ["O", "1a", 0.1132, 0.5079, 0.3151], ["O", "1a", 0.1812, 0.0032, 0.3828], ["O", "1a", 0.2383, 0.4485, 0.5938], ["O", "1a", 0.2583, 0.9133, 0.0629], ["O", "1a", 0.3111, 0.1165, 0.5104], ["O", "1a", 0.3808, 0.1815, 0.9999], ["O", "1a", 0.4093, 0.7602, 0.5559], ["O", "1a", 0.4484, 0.589, 0.2375], ["O", "1a", 0.4912, 0.6905, 0.8819], ["O", "1a", 0.5069, 0.3093, 0.1152], ["O", "1a", 0.5529, 0.4108, 0.759], ["O", "1a", 0.5904, 0.2374, 0.4469], ["O", "1a", 0.6169, 0.8211, 0.997], ["O", "1a", 0.69, 0.8816, 0.4903], ["O", "1a", 0.7411, 0.086, 0.935], ["O", "1a", 0.7577, 0.555, 0.4104], ["O", "1a", 0.8209, 0.995, 0.6171], ["O", "1a", 0.8817, 0.4934, 0.6906], ["O", "1a", 0.915, 0.0605, 0.2591], ["O", "1a", 0.938, 0.7422, 0.0867], ["O", "1a", 0.9954, 0.6176, 0.8237]], "relaxed_in": "r²SCAN+U (U = 2.3 eV on Co, 1 eV on Cr and 1 eV on V)", "starting_structure": "a calculated one from the Materials Project"}, "ground_state": {"method": "r²SCAN+U", "program": "dft", "energy_above_hull_meV_per_atom": 10, "magnetic_order": "ferromagnetic", "kind_of_order_is_decided_in_this_method": false}, "notes_on_the_results": {"notes": ["By Löwdin's projections, V1's d orbitals hold 3.07 electrons, and dxy + dx²−y² − (dxz + dyz)/2 − dz² is −0.57, with z along the axis of Vzz; V2's d orbitals hold 3.15 electrons, and dxy + dx²−y² − (dxz + dyz)/2 − dz² is −0.55, with z along the axis of Vzz; V3's d orbitals hold 3.07 electrons, and dxy + dx²−y² − (dxz + dyz)/2 − dz² is −0.61, with z along the axis of Vzz. These counts move charge from anions to cations, so they compare only between sites with like neighbours, and to about 0.03 electron. A positive imbalance makes Vzz more positive, but uneven p orbitals, which aren't counted, often outweigh it.", "Where the asymmetry is near 1, Vzz's sign and axis say little.", "The remaining notes are on the crystal's structure and ground state.", "The crystal's structure is within 0.1 Å of space group R3.", "The crystal's relaxation began in space group R3 with 36 atoms in the primitive cell, and didn't keep that symmetry.", "The magnetic order is undecided, since the lowest states are too close to rank with confidence.", "The electrons with a U may settle in several states, and this is the lowest that a search found in this cell."]}, "run_times": {"this_property": ["r²SCAN+U single point with electric field gradients (36 atoms, 144 k-points, spin-polarised): 8.2 min on 16 vCPUs (Intel Xeon).", "r²SCAN+U single point (36 atoms, 144 k-points, spin-polarised): 8.2 min on 16 vCPUs (Intel Xeon).", "Together these used 4.4 vCPU-hours."]}}